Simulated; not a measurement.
{"formula": "Rb2O2H2SeCl4", "space_group": "Cmc2_1", "property": "Seebeck coefficient against doping and temperature", "of": {"carriers": "holes"}, "method": {"name": "Boltzmann equation at a constant relaxation time, on r²SCAN's bands with spin–orbit coupling", "program": "The DFT code and BoltzTraP2 26.3.1", "known_error": "In our only tests with gaps over 1 eV in r²SCAN, on three oxides and TiCoSb, whose gaps reach 2.2 eV, it fell short of all 14 measured coefficients, typically by a third. Our checks add no k-points between the lines that a note describes, so a value can occasionally be off by several times what they show, above all where many bands cross near an edge, as in a supercell."}, "notes": ["Each mass is that of one parabolic band with as many holes and the same conductivity or Seebeck coefficient.", "While one sign of carrier conducts, the coefficient depends on how the relaxation time changes with energy, and not on its length. The second set of values has scattering in proportion to the density of states, which in doped crystals missed measurements by more, nearly always falling short, and sometimes had the wrong sign.", "The highest power factor is sought among the dopings of 10¹⁷ to 10²¹ per cm³ that give the coefficient the carriers' own sign, and leave the Fermi level within 0.5 eV of the gap.", "Doping only moves the Fermi level in the static crystal's bands, which is crude at 10²¹ per cm³. Phonon drag and polarons are left out, and whether the crystal can be so doped or so heated isn't calculated.", "The remaining notes are on the crystal's structure and ground state.", "The gap in r²SCAN is typically 20 to 30% too narrow, by our tests."], "caution": "Some of these results are doubtful; see the notes after them.", "structure": {"cell": {"a": 10.445, "b": 9.981, "c": 9.229}, "sites": [["Rb", "8b", 0.2141, 0.2411, 0], ["O", "4a", 0, 0.04, 0.9975], ["O", "4a", 0, 0.4546, 0.9498], ["H", "4a", 0, 0.0035, 0.4041], ["H", "4a", 0, 0.0331, 0.5663], ["Se", "4a", 0, 0.4876, 0.7785], ["Cl", "4a", 0, 0.2421, 0.7017], ["Cl", "4a", 0, 0.2654, 0.2897], ["Cl", "8b", 0.2376, 0.4955, 0.7492]], "relaxed_in": "r²SCAN", "starting_structure": "a measured one from the Crystallography Open Database"}, "values": {"net_doping_per_cm3": [1e+18, 1e+19, 1e+20, 1e+21], "seebeck_coefficient_microvolt_per_K": {"300 K": [618, 421, 232, 83], "600 K": [710, 511, 315, 130], "900 K": [748, 549, 352, 156]}, "seebeck_coefficient_with_scattering_by_density_of_states_microvolt_per_K": {"300 K": [553, 356, 168, 49], "600 K": [650, 452, 258, 89], "900 K": [701, 503, 306, 120]}, "seebeck_coefficient_by_axis_microvolt_per_K": {"a": {"300 K": [622, 425, 235, 86], "600 K": [714, 515, 319, 133], "900 K": [751, 552, 354, 159]}, "b": {"300 K": [622, 425, 236, 85], "600 K": [712, 514, 318, 130], "900 K": [749, 551, 353, 157]}, "c": {"300 K": [570, 372, 178, 9], "600 K": [638, 440, 242, 50], "900 K": [678, 480, 282, 86]}}, "conductivity_over_relaxation_time_1e18_per_ohm_m_s": {"300 K": [0.013, 0.13, 1.3, 11], "600 K": [0.011, 0.11, 1.1, 9.2], "900 K": [0.0088, 0.087, 0.86, 7.6]}, "conductivity_over_relaxation_time_by_axis_1e18_per_ohm_m_s": {"a": {"300 K": [0.017, 0.17, 1.7, 15], "600 K": [0.015, 0.15, 1.5, 13], "900 K": [0.012, 0.12, 1.2, 11]}, "b": {"300 K": [0.018, 0.18, 1.8, 16], "600 K": [0.016, 0.16, 1.5, 14], "900 K": [0.013, 0.13, 1.3, 11]}, "c": {"300 K": [0.0029, 0.029, 0.25, 0.96], "600 K": [0.0015, 0.015, 0.13, 0.7], "900 K": [0.00086, 0.0085, 0.081, 0.51]}}, "fermi_level_below_the_valence_band_top_eV": {"300 K": [-0.12, -0.06, 0.01, 0.12], "600 K": [-0.3, -0.18, -0.06, 0.09], "900 K": [-0.51, -0.33, -0.15, 0.06]}, "conductivity_mass_in_electron_masses": {"300 K": [2.2, 2.2, 2.2, 2.7], "600 K": [2.6, 2.6, 2.7, 3.1], "900 K": [3.2, 3.2, 3.3, 3.7]}, "seebeck_mass_in_electron_masses": {"300 K": [2.6, 2.6, 2.7, 2.9], "600 K": [2.7, 2.7, 2.7, 2.5], "900 K": [2.4, 2.4, 2.4, 2.2]}, "highest_power_factor_over_relaxation_time_1e10_W_per_m_K2_s": {"300 K": 8.6, "600 K": 17, "900 K": 19}, "doping_at_that_power_factor_per_cm3": {"300 K": 4e+20, "600 K": 6e+20, "900 K": 7e+20}, "seebeck_coefficient_at_that_power_factor_microvolt_per_K": {"300 K": 131, "600 K": 171, "900 K": 185}, "gap_of_these_bands_eV": 3.11}, "ground_state": {"method": "r²SCAN", "program": "dft", "energy_above_hull_meV_per_atom": 0, "magnetic_order": "none"}, "notes_on_the_results": {"notes": ["The bands have a gap of 3.11 eV, against a gap of 3.13 eV without spin–orbit coupling.", "Within 0.3 eV of their top, the valence bands have maxima at the zone-boundary point k = (1, 0, 0) (one valley), at the zone-boundary point k = (1, 0, 0.5) (one valley, 0.06 eV lower) and at Γ (one valley, 0.30 eV lower). Here k is in the reciprocal axes of the conventional cell. Valleys with a barrier of under 15 meV between them count as one. Where two bands cross, the interpolation can make the crossing look like a valley.", "The sums count the calculated bands' states within 1.2 eV of the band edges, with BoltzTraP2's limit on the Fermi function's argument (fd._FD_XMAX) set to 60. For the second set, our script finds the mean squared velocity at each energy in bins of 0.005 meV, on up to eight randomly shifted k-meshes.", "BoltzTraP2 interpolated the bands from 207 k-points that symmetry leaves distinct, and misses further points near the edges by about 1 meV. The crystal's lattice planes lie up to 9.2 Å apart, so each k-point near a band edge was put on a line of 16 across the zone, at right angles to those planes. As a check, the sums were repeated with lines of half as many, and with a Fourier series that is smoother from one line to the next, each time with other random shifts. That changes the given tables of Seebeck coefficients and conductivities by 5% or less, with a coefficient's size taken as at least 86 μV/K and at most 500.", "The values without an axis are for grains of all orientations side by side. It can conduct under 5% as well along c as it does at best, so the coefficient there is of little use."]}, "run_times": {"this_property": ["r²SCAN+SOC single point with band energies, 2 runs (22 atoms, 32 k-points): 78 s (bands at 24 k-points) and 1.8 min (bands at 110 k-points) on 16 vCPUs.", "r²SCAN+SOC single point with band energies (22 atoms, 32 k-points, bands at 119 k-points): 7.0 min on 16 vCPUs (Intel Xeon).", "BoltzTraP2, band interpolation and Boltzmann transport, 3 runs (22 atoms, 38 bands): from 30 s (106 irreducible k-points) to 36 s (207 irreducible k-points) on 4 vCPUs (AMD EPYC), summing to 98 s.", "BoltzTraP2, band interpolation and search for valleys (22 atoms, 38 bands, 94 irreducible k-points): 3 s on 4 vCPUs (AMD EPYC).", "Together these used 2.8 vCPU-hours."]}}